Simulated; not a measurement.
{"formula": "Li2AgPb", "space_group": "F-43m", "property": "phonon-limited electrical resistivity", "method": {"name": "Harmonic phonons and their coupling to the electrons by linear response in PBEsol, with spin–orbit coupling, and then the Boltzmann equation, whose result our own script scales to the converged plasma energy", "program": "dft", "known_error": "In our tests on 16 heavy metals it gave 0.6 to 1.3 times the measured resistivities, and typically 0.85 times."}, "notes": ["The mesh of phonons stands for a supercell 14 Å wide. The electrons' smearing of 0.4 eV, with which the phonons were calculated, can hide a weak charge-density wave. For the sums over the Fermi surface, the phonons and their coupling were interpolated onto a much denser mesh.", "The wire is a square one along an edge of the cubic cell, whose walls scatter every electron diffusely. Wires in other directions may differ: in our two tests on cubic metals, they gave up to 7% more in NiAl, and about twice as much in ReO₃.", "In our tests on 19 superconductors, which were without spin–orbit coupling, λ in PBEsol missed the value inferred from experiment by a factor of 1.4 on average.", "It's in PBEsol since we don't run r²SCAN's linear response with spin–orbit coupling."], "caution": "Some of these results are doubtful; see the notes after them.", "structure": {"cell": {"a": 6.69}, "sites": [["Li", "4a", 0, 0, 0], ["Li", "4c", 0.25, 0.25, 0.25], ["Ag", "4b", 0.5, 0.5, 0.5], ["Pb", "4d", 0.75, 0.75, 0.75]], "relaxed_in": "r²SCAN", "starting_structure": "a measured one from the Crystallography Open Database"}, "values": {"resistivity_300K_microohm_cm": 16, "resistivity_rise_300K_percent_per_K": 0.36, "resistivity_77K_microohm_cm": 3.2, "resistivity_of_8nm_wire_along_best_of_three_axes_300K_microohm_cm": 31, "current_weighted_mean_free_path_300K_nm": 8.8, "drude_lifetime_300K_fs": 9.3, "electronic_thermal_conductivity_by_wiedemann_franz_300K_W_per_m_K": 45, "plasma_energy_eV": 5.7, "root_mean_square_fermi_speed_1e6_m_per_s": 0.91, "states_of_both_spins_at_fermi_level_per_eV_per_atom": 0.27, "electron_phonon_coupling_lambda": 0.48, "transport_electron_phonon_coupling": 0.46, "phonon_energy_below_which_half_of_the_transport_coupling_lies_meV": 7.2, "phonon_energy_below_which_half_of_the_resistivity_at_77K_lies_meV": 5.0}, "ground_state": {"method": "r²SCAN", "program": "dft", "energy_above_hull_meV_per_atom": 0, "magnetic_order": "none"}, "notes_on_the_results": {"notes": ["The values aren't for the structure given, but for the one to which it relaxes again in PBEsol without spin–orbit coupling, where its volume is 2.5% smaller.", "In μΩ cm, the resistivity is 1207 times the transport coupling, λ_tr, over the square of the plasma energy in eV, times 0.97 for how fully 300 K excites the phonons, and times 0.99 for the rest: the current favours the states that scatter least, and the bands change within kT of the Fermi level. The rise with temperature and the value at 77 K are by Ziman's formula, which at 77 K lay 10 to 80% above the full Boltzmann equation in our tests.", "The mean free path isn't scaled to the converged plasma energy, and its convergence with the mesh for the Fermi surface wasn't checked. With an eighth of the points on the mesh for the Fermi surface, the resistivity comes out within 1%, and the wire's differs by under 1%. The full mesh's density of states is within 3% of the converged one. The phonons' own mesh wasn't refined. The phonons were calculated directly at none of the wavevectors that would double the primitive cell, so an instability there could be missed.", "The remaining notes are on the crystal's structure and ground state.", "Learned potentials relaxed some other structures of this formula and put them higher, and DFT didn't calculate them, so one may still be lower."]}, "run_times": {"this_property": ["PBEsol single point (4 atoms, 5×5×5 k-mesh): 3 s on 4 vCPUs (Intel Xeon).", "PBEsol relaxation, 2 runs (4 atoms): 5 s (8×8×8 k-mesh, 5 steps) and 8 s (14×14×14 k-mesh, 4 steps) on 4 vCPUs (Intel Xeon).", "PBEsol+SOC DFPT electron–phonon coupling with its ground state, Boltzmann resistivity and Eliashberg equations (4 atoms, 9×9×9 k-mesh, 3×3×3 q-mesh, 26×26×26 fine k- and q-mesh): 8.9 min on 60 vCPUs (Intel Xeon).", "Together these used 9.0 vCPU-hours."]}}